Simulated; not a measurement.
{"formula": "Pt8Cu2Sb", "space_group": "C2/m", "property": "Bader charges", "method": {"name": "r²SCAN, with Bader's analysis of the density", "program": "our DFT code", "known_error": "In our tests on over 100 crystals, our DFT code's and VASP's mean charges of an element differed by 0.01 e in the median, and by about 0.3 e at most, in perchlorates, where our DFT code's match a calculation with all the electrons."}, "notes": ["Sites are numbered by element in the order of the structure's list, and are given only where an element's atoms differ by 0.05 e or more.", "A Bader charge is not an oxidation state: in a salt it's usually smaller, and in an alloy it also counts how the atoms share the space.", "Our own script averages the atoms' charges, and gives any maximum of the density on a bond between two like atoms of a non-metal or metalloid to those atoms.", "Electrons between the atoms, as in an electride, count as an atom's unless the density has a maximum there.", "The values leave out spin–orbit coupling."], "values": {"mean_charges_e": {"Pt": -0.24, "Cu": 0.44, "Sb": 1.07}, "charges_of_unlike_sites_e": {"Pt1": -0.24, "Pt2": -0.22, "Pt3": -0.28, "Pt4": -0.24}, "mean_basin_volumes_Å3": {"Pt": 16.4, "Cu": 10.3, "Sb": 14.5}}, "structure": {"cell": {"a": 14.043, "b": 4.011, "c": 6.122, "beta": 104.91}, "sites": [["Pt", "4i", 0.0958, 0, 0.4559], ["Pt", "4i", 0.1824, 0, 0.919], ["Pt", "4i", 0.3536, 0, 0.7954], ["Pt", "4i", 0.4505, 0, 0.2735], ["Cu", "4i", 0.2732, 0, 0.3625], ["Sb", "2a", 0, 0, 0]], "relaxed_in": "r²SCAN", "starting_structure": "a calculated one from the Alexandria database"}, "ground_state": {"method": "r²SCAN", "program": "our DFT code", "energy_above_hull_meV_per_atom": 80, "magnetic_order": "none"}, "run_times": {"this_property": ["Our DFT code, r²SCAN single point with Bader charges (11 atoms, 576 k-points): 19 s on 16 vCPUs (AMD EPYC)."]}}